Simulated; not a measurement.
{"formula": "MgSnSi2O6", "space_group": "C2/c", "property": "electric field gradients and quadrupole couplings", "method": {"name": "r²SCAN", "program": "dft", "known_error": "In our tests on 74 crystals, 83 quadrupole couplings of various elements lay typically 10% from the measured ones, and within 25% four times in five, though small ones can be far off."}, "notes": ["The gradients are for atoms at rest. Vzz is the tensor's principal value of largest size. A coupling is the size of eQVzz/h, for the isotope's tabulated quadrupole moment Q (Stone, IAEA, INDC(NDS)-0833, 2021). A site's number counts its element's sites in the structure's order.", "Spin–orbit coupling is left out, which can move the gradients at and beside Sn. In our tests it moved some heavy elements' by next to nothing, and Bi's in Bi₂Se₃ by over half.", "The remaining notes are on the crystal's structure and ground state.", "The gap in r²SCAN is typically 20 to 30% too narrow, by our tests."], "caution": "The crystal's structure or ground state is in some doubt; see the notes after the results.", "structure": {"cell": {"a": 10.694, "b": 9.626, "c": 5.437, "beta": 109.36}, "sites": [["Mg", "4e", 0, 0.2065, 0.25], ["Sn", "4e", 0, 0.6481, 0.25], ["Si", "8f", 0.2296, 0.0956, 0.7195], ["O", "8f", 0.0926, 0.1837, 0.6218], ["O", "8f", 0.1403, 0.3096, 0.1704], ["O", "8f", 0.2242, 0.011, 0.4519]], "relaxed_in": "r²SCAN", "starting_structure": "a calculated one from the Alexandria database"}, "values": {"sites": {"Mg": {"Vzz_1e21_V_per_m2": 3.72, "asymmetry": 0.71, "Vzz_axis": "along b", "isotope": "25Mg", "quadrupole_coupling_size_MHz": 17.9, "highest_NQR_line_MHz": 4.98}, "Sn": {"Vzz_1e21_V_per_m2": -23.8, "asymmetry": 0.33}, "Si": {"Vzz_1e21_V_per_m2": -2.9, "asymmetry": 0.38}, "O1": {"Vzz_1e21_V_per_m2": 6.72, "asymmetry": 0.71, "isotope": "17O", "quadrupole_coupling_size_MHz": 4.16, "highest_NQR_line_MHz": 1.15}, "O2": {"Vzz_1e21_V_per_m2": 5.54, "asymmetry": 0.39, "isotope": "17O", "quadrupole_coupling_size_MHz": 3.43, "highest_NQR_line_MHz": 1.0}, "O3": {"Vzz_1e21_V_per_m2": 10.1, "asymmetry": 0.07, "isotope": "17O", "quadrupole_coupling_size_MHz": 6.27, "highest_NQR_line_MHz": 1.88}}}, "ground_state": {"method": "r²SCAN", "program": "dft", "energy_above_hull_meV_per_atom": 93, "magnetic_order": "none"}, "notes_on_the_results": {"notes": ["The remaining notes are on the crystal's structure and ground state.", "Another structure of this formula, one from the Materials Project in space group Pbca, lies 16 meV per atom below the crystal."]}, "run_times": {"this_property": ["r²SCAN single point with electric field gradients (20 atoms, 144 k-points): 5 s on 16 vCPUs (AMD EPYC)."]}}